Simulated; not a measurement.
{"formula": "Tl2Ag2F7", "space_group": "Cmmm", "property": "electric field gradients and quadrupole couplings", "method": {"name": "r²SCAN", "program": "dft", "known_error": "In our tests on 74 crystals, 83 quadrupole couplings of various elements lay typically 10% from the measured ones, and within 25% four times in five, though small ones can be far off."}, "notes": ["The gradients are for atoms at rest. Vzz is the tensor's principal value of largest size. A site's number counts its element's sites in the structure's order.", "Spin–orbit coupling is left out, which can move the gradients at and beside Tl. In our tests it moved some heavy elements' by next to nothing, and Bi's in Bi₂Se₃ by over half.", "We haven't compared a gradient at Tl with measurement, so the known error doesn't cover it."], "caution": "Some of these results are doubtful; see the notes after them.", "structure": {"cell": {"a": 7.337, "b": 8.215, "c": 5.562}, "sites": [["Tl", "4i", 0, 0.2753, 0], ["Ag", "4h", 0.2169, 0, 0.5], ["F", "2a", 0, 0, 0], ["F", "4l", 0, 0.5, 0.239], ["F", "8m", 0.25, 0.25, 0.2493]], "relaxed_in": "r²SCAN", "starting_structure": "a calculated one from the Alexandria database"}, "values": {"sites": {"Tl": {"Vzz_1e21_V_per_m2": 5.89, "asymmetry": 0.45}, "Ag": {"Vzz_1e21_V_per_m2": 6.4, "asymmetry": 0.37, "Vzz_axis": "along a"}, "F1": {"Vzz_1e21_V_per_m2": 14.7, "asymmetry": 0.19}, "F2": {"Vzz_1e21_V_per_m2": 6.08, "asymmetry": 0.76}, "F3": {"Vzz_1e21_V_per_m2": 5.62, "asymmetry": 0.57}}}, "ground_state": {"method": "r²SCAN", "program": "dft", "energy_above_hull_meV_per_atom": 75, "magnetic_order": "none"}, "notes_on_the_results": {"notes": ["By Löwdin's projections, Ag's d orbitals hold 9.94 electrons, and dxy + dx²−y² − (dxz + dyz)/2 − dz² is +0.02, with z along the axis of Vzz. These counts move charge from anions to cations, so they compare only between sites with like neighbours, and to about 0.03 electron. A positive imbalance makes Vzz more positive, but uneven p orbitals, which aren't counted, often outweigh it.", "At Tl, F1, F2 and F3, a coarser mesh of k-points may change the gradient by up to a quarter, or by 0.04 × 10²¹ V/m² where it is small.", "The remaining notes are on the crystal's structure and ground state.", "The crystal's relaxation began in space group C2/m with 11 atoms in the primitive cell, and ended within 0.03 Å of the higher symmetry of space group Cmmm.", "In our runs, under 1% of the halogen-rich crystals that began from a measured structure were metals without moments. So the real crystal may distort, split its valences or take moments, and have a gap, though HSE06 seldom opened one in such a metal's own structure."]}, "run_times": {"this_property": ["r²SCAN single point with electric field gradients, 2 runs (11 atoms): 5 s (576 k-points) and 32 s (1,134 k-points) on 16 vCPUs.", "r²SCAN single point (11 atoms, 576 k-points): 6 s on 16 vCPUs (AMD EPYC).", "Together these used 11 vCPU-minutes."]}}